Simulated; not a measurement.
{"formula": "SnSe2", "space_group": "P6_3mc", "property": "piezoelectric response", "method": {"name": "r²SCAN+rVV10, from the Berry phases and stresses of strained cells, the Born charges and the vibrations at Γ, at 0 K, with the response to a field in r²SCAN", "program": "dft", "known_error": "In our tests of r²SCAN on three crystals like wurtzite, d₃₃ was 2 to 20% from the measured one, and a soft crystal's coefficients, or those whose electrons' and atoms' parts largely cancel, can be much further off."}, "notes": ["The coefficients are the independent ones of one domain, in Voigt's notation, with x along a and y in the plane of a and b. e is for a held strain, and d for a free crystal. Both change sign in the inverted crystal.", "The values leave out spin–orbit coupling."], "caution": "Some of these results are doubtful; see the notes after them.", "structure": {"cell": {"a": 3.825, "c": 12.457}, "sites": [["Sn", "2b", "1/3", "2/3", 0], ["Se", "2a", 0, 0, 0.1267], ["Se", "2b", "1/3", "2/3", 0.3735]], "relaxed_in": "r²SCAN+rVV10", "starting_structure": "a calculated one from the Alexandria database"}, "values": {"largest_longitudinal_e_C_per_m2": 0.07, "largest_longitudinal_d_pC_per_N": 3.8, "largest_shear_d_pC_per_N": 9.0, "size_of_hydrostatic_d_pC_per_N": 1.3, "largest_longitudinal_g_mV_m_per_N": 30.5, "largest_thickness_coupling_k2_percent": 0.1, "largest_shear_thickness_coupling_k2_percent": 0.4, "largest_clamped_film_e31f_C_per_m2": 0.08, "largest_harvesting_figure_GPa": 0.05, "e_C_per_m2": {"e15": 0.09, "e31": -0.01, "e33": 0.04}, "d_pC_per_N": {"d15": 9.0, "d31": -0.2, "d33": 1.7}, "elastic_constants_GPa": {"C11": 112, "C12": 30.3, "C13": 12.3, "C33": 28.2, "C44": 9.6}}, "ground_state": {"method": "r²SCAN+rVV10", "program": "dft", "energy_above_hull_meV_per_atom": 0, "magnetic_order": "none"}, "notes_on_the_results": {"notes": ["The longitudinal e is largest in size along any direction 48° from c, at +0.07 C/m². Of that, +0.03 comes from the electrons with the atoms held, and +0.04 from the atoms' shifts.", "A plate's most nearly longitudinal thickness vibration has a coupling k² of up to 0.1%, with the plate's normal along any direction 18° from c. Along it, the static permittivity with the cell held is 9.3, and the stiffness against stretching is 30 GPa. A shear thickness vibration's k² is up to 0.4%, with the normal along any direction normal to c. Its motion is along (x, y, z) = (0.00, 0.00, 1.00) if the normal lies along x, with an e of 0.09 C/m² in size and a stiffness at zero field of 9.6 GPa. The static permittivity along that normal is 20.4.", "In a film that its substrate holds in the plane, the transverse coefficient e₃₁,f, which is the charge on its faces for a stretch in the plane, is up to 0.08 C/m² in size, with the film's normal along any direction 47° from c. With that normal, e₃₁,f is −0.08 C/m² for a stretch along (x, y, z) = (−0.68, 0.00, 0.74) if the normal lies between x and z, against −0.04 for one across that. Of the −0.08, −0.04 comes from the electrons with the atoms held, and −0.04 from the atoms' shifts. The harvesting figure e₃₁,f²/ε is under 0.1 GPa.", "In size, the largest longitudinal d is 3.8 pC/N, along any direction 50° from c. The largest voltage coefficient g of a plate with electrodes on its faces, which is d over the free crystal's permittivity, both along its normal, is 30.5 mV m/N, along any direction 35° from c. The largest shear coefficient of any cut is 9.0 pC/N in size, with the field along any direction normal to c, and the shear in a plane that contains the field. The hydrostatic coefficient, which is the polarisation that an equal pressure on all sides gives, is 1.3 pC/N in size. For a field along the polar axis, in whichever sense gives the larger result, the least of the three principal strain coefficients is −0.2 pC/N. That is no further from zero than its error of 0.8 pC/N, so its sign isn't settled.", "No total e here reaches 0.1 C/m², and two programs' values can differ by 0.02 C/m², so e and the figures that follow from it are rough.", "The remaining notes are on the crystal's structure and ground state.", "At its size, the gap in r²SCAN+rVV10 is typically 20 to 40% too narrow, by our tests, and can be under half the real one."]}, "run_times": {"this_property": ["r²SCAN+rVV10 finite-difference Γ-point phonons with their ground state (6 atoms, 192 k-points): 35 s on 16 vCPUs (AMD EPYC).", "r²SCAN DFPT permittivity and Born charges with their ground state (6 atoms, 192 k-points, 576-point k-mesh for the density and further k-points of its own for the field's response): 1.7 min on 4 vCPUs (AMD EPYC).", "r²SCAN+rVV10 single point with Berry-phase polarisation, 3 runs (6 atoms, 576 k-points): 15 to 19 s each on 4 vCPUs (AMD EPYC), summing to 53 s.", "r²SCAN+rVV10 single point with Berry-phase polarisation, 2 runs (6 atoms, 576 k-points): 13 to 15 s each on 16 vCPUs (AMD EPYC).", "Together these used 27 vCPU-minutes."]}}